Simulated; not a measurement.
{"formula": "Tl2HfSe3", "space_group": "P2_1/m", "property": "surface energy and band edges", "of": {"face": "(1 0 -1)", "termination": "Tl, with Se at 0.47 Å beneath it as cut"}, "method": {"name": "r²SCAN+rVV10 on a slab, with HSE06 for the band edges that are marked so", "program": "dft", "known_error": "In our tests on ten faces, ionisation energies were on average 0.4 eV off in HSE06 and 0.8 in r²SCAN, and up to 1.1 and 1.7 too low (MgO), and seven faces' affinities 0.3 and 0.4 eV off on average, and up to 0.9 and 1.2; the surface energy is untested."}, "notes": ["The cut breaks 20.6 Tl–Se (3.29 to 3.50 Å) bonds per nm², for the two new faces together.", "The slab is bare and stoichiometric. A learned potential (PET-OMat) chose its cut and starting positions, from which r²SCAN+rVV10 relaxed it, with its middle held. A reconstruction may have been missed.", "The remaining notes are on the crystal's structure and ground state.", "Without spin–orbit coupling, a narrow gap in r²SCAN+rVV10 of a compound of Sb, Te, Hg or Tl can be too wide as well as too narrow.", "With spin–orbit coupling a gap in r²SCAN+rVV10 is usually too narrow, so it needn't be nearer the real one than the gap without."], "values": {"surface_energy_J_per_m2": 0.27, "ionisation_energy_eV": 4.45, "electron_affinity_eV": 3.71, "ionisation_energy_hse06_eV": 4.51, "electron_affinity_hse06_eV": 3.48, "gap_at_face_eV": 0.74, "tensile_surface_stress_averaged_over_directions_N_per_m": 0.2, "outer_atoms_move_out_from_slab_middle_A": {"Tl": -0.24}}, "structure": {"cell": {"a": 8.146, "b": 3.882, "c": 10.623, "beta": 97.39}, "sites": [["Tl", "2e", 0.0639, 0.25, 0.1587], ["Tl", "2e", 0.7504, 0.25, 0.5038], ["Hf", "2e", 0.4101, 0.25, 0.8345], ["Se", "2e", 0.1307, 0.25, 0.69], ["Se", "2e", 0.4526, 0.25, 0.2891], ["Se", "2e", 0.6913, 0.25, 0.0139]], "relaxed_in": "r²SCAN+rVV10", "starting_structure": "a measured one from the Crystallography Open Database", "slab": {"atoms": 36, "thickness_A": 20.6, "surface_cell": {"a": 3.88, "b": 12.53, "gamma": 90.0}}}, "ground_state": {"method": "r²SCAN+rVV10", "program": "dft", "energy_above_hull_meV_per_atom": 0, "magnetic_order": "none"}, "notes_on_the_results": {"notes": ["The values leave out spin–orbit coupling, which takes the crystal's gap from 0.74 to 0.61 eV, and can move both band edges."]}, "run_times": {"this_property": ["The learned potential PET-OMat, first guess at the structure, which DFT may not use (12 atoms): 10 s on 4 vCPUs (Intel Xeon).", "The learned potential PET-OMat, screening and relaxations of candidate slabs, 3 runs (at most 128 atoms): from 47 s (1 face) to 4.4 min (14 faces) on 16 vCPUs (AMD EPYC), summing to 6.0 min.", "r²SCAN+rVV10 relaxation in a fixed cell, 2 runs (18 k-points, cell with vacuum): 30 s (12 atoms, 6 steps) and 1.9 min (24 atoms, 5 steps) on 4 vCPUs (Intel Xeon 6975P-C).", "r²SCAN+rVV10 relaxation in a fixed cell, 4 runs (cell with vacuum): from 24 s (24 atoms, 18 k-points, 4 steps) to 43 s (36 atoms, 18 k-points, 4 steps) on 16 vCPUs, summing to 2.3 min.", "r²SCAN+rVV10 single point, 7 runs: from 19 s (12 atoms, 32 k-points, cell with vacuum) to 95 s (12 atoms, 120 k-points) on 4 vCPUs, summing to 5.6 min.", "r²SCAN+rVV10 single point, 5 runs (cell with vacuum): from 10 s (24 atoms, 10 k-points) to 37 s (36 atoms, 24 k-points) on 16 vCPUs, summing to 2.0 min.", "r²SCAN+rVV10 single point with band energies, 3 runs (cell with vacuum): from 38 s (24 atoms, 32 k-points, bands at 26 k-points) to 2.6 min (36 atoms, 24 k-points, bands at 21 k-points) on 16 vCPUs, summing to 4.0 min.", "r²SCAN+rVV10 single point with band energies, 2 runs (12 atoms, bands at 1 k-point): 21 s (48 k-points) and 24 s (70 k-points) on 4 vCPUs (Intel Xeon).", "HSE06 single point with band energies (12 atoms, 48 k-points, bands at 1 k-point): 27 s on 16 vCPUs (AMD EPYC).", "HSE06 single point, 3 runs (10 k-points, cell with vacuum): from 24 s (12 atoms) to 2.0 min (24 atoms) on 16 vCPUs, summing to 4.1 min.", "Together these used 5.6 vCPU-hours.", "These runs were for 3 cuts of its faces together."]}}